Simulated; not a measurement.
{"formula": "SnNbF6", "space_group": "C2/m", "property": "magnetic ordering temperature, exchange couplings and magnons", "method": {"name": "r²SCAN fit to collinear orders' energies, with a classical Monte Carlo", "program": "The DFT code and UppASD 6.0.2", "known_error": "On insulators in our tests, it came within a quarter of the measured ordering temperature for 8 of 17, and was mostly too high."}, "notes": ["These values belong to the calculated collinear order, which may well not be the real one, and another order would have others.", "The couplings are from the energies of collinear orders, with the relaxed crystal held. 18 runs were made, in cells of up to 32 atoms. The k-meshes have 36 to 75 points.", "The model leaves out anisotropy, which can hold a collinear order against a small gain.", "The Curie–Weiss temperature is much rougher than an ordering temperature, and can have the wrong sign where couplings compete.", "A coupling's neighbours are the number of such pairs that an atom of its first site has, on average.", "With the same couplings, quantum spins S would have mean-field and Curie–Weiss temperatures (S + 1)/S times as large as these classical ones.", "The values leave out spin–orbit coupling.", "The remaining notes are on the crystal's structure and ground state.", "r²SCAN can choose the wrong magnetic order, or give one to a crystal that really has none."], "caution": "Some of these results are doubtful; see the notes after them.", "values": {"curie_temperature_K": null, "mean_field_temperature_K": null, "curie_weiss_temperature_K": 0.26, "model_keeps_the_order": false, "magnon_bandwidth_meV": null, "mean_spins_with_what_they_induce_μB": {"Nb": 1.0}, "chief_couplings": [{"pair": "Nb–Nb", "distance_Å": 5.71, "neighbours": 4, "J_meV": 0.06}, {"pair": "Nb–Nb", "distance_Å": 5.71, "neighbours": 2, "J_meV": -0.03}, {"pair": "Nb–Nb", "distance_Å": 6.18, "neighbours": 4, "J_meV": 0.03}, {"pair": "Nb–Nb", "distance_Å": 6.35, "neighbours": 2, "J_meV": 0.02}, {"pair": "Nb–Nb", "distance_Å": 8.28, "neighbours": 2, "J_meV": -0.16}, {"pair": "Nb–Nb", "distance_Å": 8.55, "neighbours": 4, "J_meV": 0.01}]}, "structure": {"cell": {"a": 9.498, "b": 6.351, "c": 5.717, "beta": 120}, "sites": [["Sn", "2a", 0, 0, 0], ["Nb", "2d", 0, 0.5, 0.5], ["F", "4i", 0.2653, 0, 0.3929], ["F", "8j", 0.0587, 0.2723, 0.7701]], "relaxed_in": "r²SCAN", "starting_structure": "a calculated one from the Alexandria database"}, "ground_state": {"method": "r²SCAN", "program": "dft", "energy_above_hull_meV_per_atom": 100, "magnetic_order": "ferromagnetic", "kind_of_order_is_decided_in_this_method": false}, "notes_on_the_results": {"notes": ["They are fitted to E = −Σ J e·e over pairs of unit vectors, so a positive J favours parallel spins. There are 6 couplings, out to 8.5 Å, which take in those of longer bonds. The fit misses the energies by 0.00 meV per spin, where those energies span 0.56 meV per spin. One of the orders lies 0.21 meV per spin below the calculated order.", "All of one atom's couplings add up to: Nb +0.07 meV.", "Cooled in UppASD, the model ends in another collinear order, 0.21 meV per spin below this order. That gain is 86.3% of the cooled state's energy. In that state the Nb–Nb pairs at 6.18 Å that are parallel in this order have a mean cosine of −1.00, and the Nb–Nb pairs at 8.28 Å that are parallel in this order have a mean cosine of −1.00.", "In a classical Monte Carlo (UppASD) the cooled state orders at 1.1 K, against 1.9 K in mean field. Since that state isn't the collinear order that was calculated, neither of its temperatures is given as a value.", "The remaining notes are on the crystal's structure and ground state.", "The magnetic order is undecided, since the lowest states are too close to rank with confidence.", "The gap depends on the order: in r²SCAN and on the same k-points, another state, with opposed spins and no net moment, has a gap that is 0.16 eV wider.", "Without a U, the gap in r²SCAN of a compound with moments on an open d shell can be several times too narrow."]}, "run_times": {"this_property": ["r²SCAN single point, 18 runs (spin-polarised): from 5 s (16 atoms, 75 k-points) to 24 s (32 atoms, 40 k-points) on 16 vCPUs, summing to 4.3 min.", "UppASD, classical Heisenberg Monte Carlo temperature scan with the model's ground state (1 spin and 9 couplings per cell, supercells of some thousands of spins): 36 s on 16 vCPUs (AMD EPYC).", "Together these used 78 vCPU-minutes."]}}